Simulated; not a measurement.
{"formula": "BiSb3Se6", "space_group": "P2_1/m", "property": "point defect", "of": {"defect": "Se vacancy", "site": ["Se", "2e", 0.5859, 0.25, 0.9066]}, "method": {"name": "r²SCAN+rVV10 supercell at one k-point, searched from several starting structures in PBEsol, corrected for its size, and set against HSE06's band edges", "program": "VASP 6.6.1, with our DFT code for the band edges and the permittivity, and pydefect 0.10.1 for the correction", "known_error": "Seven anion vacancies' levels were 0.6 eV from measured ones on average; formation energies were 0.5 eV off for Schottky and Frenkel pairs, nearly all in halides, and a like calculation of neutral oxygen vacancies was 0.8 eV off."}, "notes": ["The remaining notes are on the crystal's structure and ground state.", "The ground state's band edges weren't searched for again with spin–orbit coupling, so its gap with that may be too wide. The ground state's two gaps alone don't show whether spin–orbit coupling has inverted the bands.", "Without spin–orbit coupling, the gap in r²SCAN+rVV10 of a compound of Pb, Bi or Po can be far wider than the real one, as it is in PbTe and Bi₂Te₃.", "With spin–orbit coupling a gap in r²SCAN+rVV10 is usually too narrow, unless the bands are inverted, so it needn't be nearer the real one than the gap without."], "caution": "Some of these results are doubtful; see the notes after them.", "values": {"host_band_gap_eV": 0.83, "stable_charges": [2, 0], "further_charges_may_be_stable": true, "transition_levels": [{"charges": "+2/0", "above_valence_band_eV": 0.58, "below_conduction_band_eV": 0.25}], "formation_energy_with_fermi_level_at_valence_band_top_eV": {"+2": 0.01, "+1": 0.7, "0": 1.17}, "formation_energy_with_fermi_level_in_mid_gap_eV": 0.84, "growth_for_these_energies": {"favours_the_defect": "most", "chemical_potentials_from_elements_at_0_K_eV": {"Se": -0.48}, "in_equilibrium_with": ["the phases into which the crystal would decompose, in its place", "elemental Sb", "solid Sb₂Se₃ from the Materials Project"]}, "opposite_growth": {"chemical_potentials_from_elements_at_0_K_eV": {"Se": -0.01}, "in_equilibrium_with": ["the phases into which the crystal would decompose, in its place", "solid Sb₂Se₃ from the Materials Project", "solid SbSe₂ (structure by analogy)"], "adds_to_formation_energy_eV": 0.47}, "capture_of_a_carrier": {"charge_before": 0, "captures": "hole", "zero_phonon_line_eV": 0.47, "relaxation_energy_eV": 0.32, "mean_phonon_energy_meV": 12, "huang_rhys_factor": 25.9, "classical_barrier_to_nonradiative_capture_eV": 0.02, "emission_peak_if_radiative_eV": null, "emission_width_at_300_K_eV": null}}, "structure": {"cell": {"a": 11.912, "b": 4.034, "c": 12.282, "beta": 105.68}, "sites": [["Bi", "2e", 0.1757, 0.25, 0.4963], ["Sb", "2e", 0.3521, 0.25, 0.9323], ["Sb", "2e", 0.5865, 0.25, 0.6448], ["Sb", "2e", 0.9426, 0.25, 0.1678], ["Se", "2e", 0.1313, 0.25, 0.9836], ["Se", "2e", 0.2521, 0.25, 0.2946], ["Se", "2e", 0.5859, 0.25, 0.9066], ["Se", "2e", 0.6128, 0.25, 0.4397], ["Se", "2e", 0.7589, 0.25, 0.2428], ["Se", "2e", 0.975, 0.25, 0.6204]], "relaxed_in": "r²SCAN+rVV10", "starting_structure": "a calculated one from the Alexandria database"}, "ground_state": {"method": "r²SCAN+rVV10", "program": "our DFT code", "energy_above_hull_meV_per_atom": 23, "magnetic_order": "none"}, "notes_on_the_results": {"notes": ["Charges from +2 to 0 were calculated, in a supercell of 60 atoms whose images lie 11.9 Å apart. There, at one mean-value k-point, away from Γ, VASP relaxed nine defect structures with PBEsol, and then, with r²SCAN+rVV10, the best at each charge that the defect held. A relaxation stops, often at its first step in the second functional, once it is predicted to gain under 4 meV more in the first or 8 meV in the second, and that gain is counted. One that runs out of steps may have up to 50 meV left. The size correction (after Kumagai and Oba) uses a static permittivity of 31 to 135 by axis. Of three sites it is on the one that is lowest at a charge of +2, by 0.06 and 0.13 eV in PBEsol. Its other charges were started only there, and on another site its levels may differ. Of the six sites that Se has, only three were calculated.", "Aligned by the mean electrostatic potential, HSE06's valence-band top lies 0.16 eV below r²SCAN+rVV10's, and its conduction-band bottom 0.12 eV above r²SCAN+rVV10's, whose gap is 0.55 eV with the supercell's settings. These values leave out spin–orbit coupling, which narrows the ground state's gap by 0.24 eV. Unless it is said below, a deep level stays put while those edges move, so its depth changes by that edge's shift.", "The level (+2/0) takes more than one electron at once (negative U), and there the charge +1 lies 0.11 eV higher.", "At a charge of +2, its 4 nearest Sb (at first 2.78 to 3.22 Å away) move about 0.1 Å inwards. At a charge of 0, its 4 nearest Sb (at first 2.78 to 3.22 Å away) move by 0.1 to 0.3 Å inwards.", "These energies put the crystal 23 meV per atom above its competing phases of other formulas, which is within the functional's error, so it is taken as level with them, which narrows the chemical potentials' range or fixes them.", "At a charge of 0 the defect can capture a hole from the valence-band top, which frees 0.47 eV. The atoms then move, by 5.3 amu^½ Å in mass-weighted distance, and give 0.32 eV to phonons, so the emission peaks at 0.15 eV. Of that relaxation, 0.08 eV is the correction for the cell's size, mostly for the ions' polarisation beyond it. The motion and its forces are only those within the cell. By the forces that set off that motion, the phonons' mean energy is 12 meV, and so the Huang–Rhys factor is 26. That makes the band 0.15 eV wide at half its height in the cold, and 0.31 eV at 300 K. The two states' parabolas cross 0.02 eV up, which is the classical barrier to capture without light. Any error in HSE06's gap passes into these energies. This capture is at the level (+1/0), 0.47 eV above the valence-band top and 0.36 eV below the conduction-band bottom. That isn't among the levels above, since the state at a charge of +1 misses being stable by 0.11 eV where it comes nearest. In that state, with one unpaired electron and 66% of the atoms' spin on three Sb and three Se, its 4 nearest Sb (at first 2.78 to 3.22 Å away) move about 0.15 Å inwards. Stiff modes rule the phonons' mean energy, so the Huang–Rhys factor is a lower bound. By these energies so much of what the capture frees goes to phonons that it would hardly give light, so its peak and width are only for information. In our tests in GaN, this method's emission peaks were 0.15 to 0.9 eV too low.", "No run was made at a negative charge, since the search stops where PBEsol shows no level of the defect's own for more electrons, so such a state isn't ruled out.", "A separate search, for the crystal's doping limits, found this defect lower, with a formation energy at the valence-band top of 2.53 eV at a charge of −2, though perhaps on another site. So a stable charge or a level may be missing or wrong here."]}, "run_times": {"this_property": ["Our DFT code, r²SCAN single point, 2 runs (20 atoms): 9 s (18 k-points) and 41 s (72 k-points) on 4 vCPUs.", "Our DFT code, r²SCAN single point with band energies, 2 runs (20 atoms, 48 k-points): 61 s (bands at 26 k-points) and 90 s (bands at 101 k-points) on 4 vCPUs (Intel Xeon 6975P-C).", "Our DFT code, r²SCAN single point with band energies (20 atoms, 48 k-points, bands at 53 k-points): 3 s on one H100 GPU.", "Our DFT code, HSE06 single point with band energies (20 atoms, 36 k-points, bands at 7 k-points): 2.4 h on 32 vCPUs (Intel Xeon).", "Our DFT code, r²SCAN single point with band energies (20 atoms, 36 k-points, bands at 4 k-points): 65 s on 4 vCPUs (Intel Xeon).", "Our DFT code, r²SCAN DFPT Γ-point phonons, permittivity and Born charges with their ground state (20 atoms, 48 k-points, 144-point k-mesh for the density and further k-points of its own for the field's response): 6.9 min on 16 vCPUs (AMD EPYC).", "Our DFT code, r²SCAN DFPT Γ-point phonons with their ground state (20 atoms, 180 k-points): 5.4 min on 16 vCPUs (AMD EPYC).", "pydefect, finite-size charge corrections, 10 runs: 2 to 5 s each on 4 vCPUs (Intel Xeon), summing to 31 s.", "Its runs, timed or not, include those on the perfect crystal, and any on an element, but not those behind its hull of competing phases."]}}